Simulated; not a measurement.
{"material": "amorphous SiO₂/largely crystalline HfO₂ with an oxide layer of 50% Al and 50% Po", "family": "dipole layers between amorphous silica and largely crystalline hafnia", "design": {"dopant": "Al", "codopant": "Po", "share": 50}, "added_cations_1e14_per_cm2": {"Al": 3.63, "Po": 3.63}, "method": "Learned potentials made this structure. NEP89 quenched the two films, and PET-MAD relaxed them, and then, with every mass set to 25 u, melted the middle of the stack at 5000 K, held it at 3200 K for 4.5 ps, cooled it to 1400 K in 9 ps and then to 100 K, and relaxed it. r²SCAN at 500 eV (PAW, Γ point, dipole correction) then relaxed it for up to 12 steps, towards 0.12 eV/Å. Atoms tagged 0 stayed where the potentials put them, and those tagged 2 moved as one body. The undoped stacks' and crystalline oxides' values were calculated beforehand in the DFT code, with the same PAW files. A threshold shift is the vacuum step of a blank, which is the same stack with a layer of HfO₂, less this stack's.", "check_against_measurements": "This method missed its check: for six elements, differences between mean shifts were 0.32 V off, where 0.25 was allowed and predicting no change gives 0.44. That supports a large change's direction, and not its size. The other quantities are unchecked. Measured with Al alone, in other stacks: +40 mV for each 10¹⁴/cm² (Suarez-Segovia et al., IEEE Electron Device Letters), and +0.12 V for 0.56 nm of its oxide (Zheng et al., IEEE Transactions on Electron Devices, 2022). No measured shift was compared for Po.", "limits": "There is no silicon channel, gate metal or fixed charge, and the layer was put at the interface by hand. The potentials have no explicit long-range electrostatics. PET-MAD's energies favour large dipoles more than r²SCAN's do, so it probably exaggerates differences between layers. The slab's free faces can set its gap. The melt's height is fixed by an assumed volume for each oxide, which the added thickness mostly repeats.", "note": "This is one small glass. Its step scatters from glass to glass by 0.6 to 1.2 V, depending on the layer, so only the mean of many is a prediction. A state's shares are as the DFT code divides it among the atoms, and another division would give other shares.", "zero_of_the_shifts": "The blank only adds HfO₂ to HfO₂, which should shift nothing, yet its vacuum step lies 0.26 ± 0.05 V from that of the stack with no layer, for an unknown cause. So the zero of these shifts is unsure by about that much, and those from the blank were mostly more negative than the measured ones.", "threshold_shift_of_all_cells_V": {"mean": -0.625, "standard_error": 0.078, "cells": 123, "mean_from_the_stack_with_no_layer": -0.358}, "r2SCAN": {"vacuum_step_hafnia_less_silica_eV": -1.52, "slab_gap_eV": 3.431, "highest_filled_state_shares": {"O": 0.92, "Si": 0.0, "Hf": 0.04, "Po": 0.04, "Al": 0.0}, "lowest_empty_state_shares": {"O": 0.5, "Si": 0.0, "Hf": 0.03, "Po": 0.44, "Al": 0.03}, "threshold_shift_V": 0.554, "largest_force_left_eV_per_angstrom": 0.106, "dopants": {"Al": {"effective_coordination_number": 4.16, "oxygen_bond_angstrom": 1.785, "share_of_its_oxygens_on_Si": 0.5, "share_of_its_oxygens_on_Hf": 0.36}, "Po": {"effective_coordination_number": 3.92, "oxygen_bond_angstrom": 2.119, "share_of_its_oxygens_on_Si": 0.2, "share_of_its_oxygens_on_Hf": 0.67}}, "Si_O_Si_bridges": 43, "oxygens_on_one_Si": 10, "O_O_bonds": 0}, "HSE06_on_that_structure": {"vacuum_step_hafnia_less_silica_eV": -1.619, "slab_gap_eV": 4.327}, "structure_from_the_learned_potentials": {"cell_angstrom": [10.5, 10.5, 29.0], "elements": "O Si Si Si O O O Si O O O O O O O Si O O Si Si O O Si O O Si O O Si O Si O Si O Si O O O Si O O O O O Si Si O O O Si O O O O Si O O Si O O O O O Si O Si O Si Si Si O O O O Hf O O O Hf Hf O Hf O Hf Hf O O Hf O O O O Hf O O O O Hf Hf O O O Hf O O Hf O O O O Hf O Hf Hf O O Hf Hf Hf O O O O O O O O O Hf O O Hf Hf Hf Hf O O O O Hf O O O O O O O O O O Po Al O O O O Po Po O O Po Al O O Al Al", "tags": "0001010110010101001110110111000101111000000100001001010101111010110001011212121111122222121211121222222211212221121212112122121111212212112221111111111111111111111111", "positions_angstrom": [[7.743, 0.365, 5.625], [9.655, 6.299, 8.243], [7.18, 1.645, 6.5], [9.098, 6.813, 11.28], [1.966, 5.513, 5.827], [3.016, 4.059, 9.823], [10.245, 7.582, 7.458], [1.982, 8.791, 10.327], [3.007, 9.475, 11.449], [6.762, 8.245, 5.43], [7.498, 1.3, 8.078], [9.371, 1.108, 10.114], [8.402, 5.485, 7.593], [1.383, 2.403, 14.083], [0.429, 5.288, 8.165], [9.522, 3.939, 11.19], [3.124, 0.401, 6.851], [3.268, 7.054, 7.589], [2.882, 7.169, 14.74], [2.691, 9.748, 13.029], [6.639, 3.517, 13.215], [9.973, 4.476, 5.873], [6.734, 3.174, 11.638], [7.659, 9.29, 15.76], [5.882, 6.712, 7.418], [10.363, 9.393, 12.139], [1.045, 9.721, 13.21], [7.345, 10.011, 10.148], [1.796, 0.036, 7.721], [5.55, 1.588, 6.3], [4.544, 6.226, 8.176], [0.518, 9.483, 10.65], [3.195, 3.532, 8.268], [9.21, 6.907, 9.671], [0.982, 2.845, 12.55], [10.4, 3.362, 9.941], [9.821, 7.874, 12.255], [1.057, 1.199, 8.616], [6.973, 10.341, 8.627], [4.412, 6.795, 5.291], [4.245, 4.676, 7.793], [9.366, 8.758, 5.439], [4.045, 2.17, 8.376], [7.945, 3.941, 10.881], [7.913, 9.271, 6.019], [8.308, 4.665, 6.196], [7.144, 5.593, 5.392], [2.264, 9.379, 8.766], [5.398, 3.676, 10.878], [2.872, 6.86, 6.011], [5.365, 10.351, 8.269], [4.781, 6.123, 9.76], [7.734, 9.245, 7.668], [1.909, 7.218, 10.762], [6.051, 6.814, 5.806], [1.239, 1.694, 11.37], [7.751, 3.126, 6.17], [8.216, 0.536, 11.076], [9.839, 3.025, 12.513], [3.845, 5.535, 12.004], [9.035, 10.326, 12.282], [1.903, 3.441, 7.256], [7.092, 1.593, 11.56], [0.908, 4.65, 6.733], [1.635, 4.233, 12.189], [4.255, 4.814, 10.631], [0.64, 10.018, 6.75], [0.274, 8.526, 6.259], [4.538, 0.976, 7.418], [0.342, 1.767, 9.972], [1.712, 7.989, 5.621], [9.899, 5.451, 11.63], [6.668, 3.696, 15.99], [2.101, 5.811, 21.888], [2.423, 0.651, 18.122], [10.074, 2.316, 21.681], [6.007, 7.562, 20.089], [2.102, 9.312, 21.891], [4.786, 2.081, 19.626], [9.977, 2.469, 19.566], [8.523, 2.315, 18.204], [9.784, 5.837, 19.561], [3.522, 0.379, 19.814], [3.568, 9.31, 23.288], [6.232, 0.568, 22.186], [7.347, 2.319, 21.889], [4.819, 5.817, 21.704], [6.232, 7.565, 22.187], [0.713, 2.159, 17.978], [4.862, 0.564, 23.661], [8.329, 5.634, 17.435], [7.678, 4.068, 23.705], [10.238, 9.248, 19.532], [5.802, 4.096, 19.996], [0.696, 4.057, 19.967], [7.344, 9.317, 21.891], [0.781, 7.518, 20.038], [3.567, 2.31, 23.288], [8.824, 2.316, 23.269], [10.116, 7.566, 23.636], [7.676, 0.568, 23.704], [10.073, 5.815, 21.681], [3.566, 5.811, 23.286], [4.819, 9.316, 21.705], [7.331, 6.359, 14.947], [4.766, 4.736, 16.003], [2.419, 7.56, 23.705], [1.306, 9.34, 18.242], [2.42, 4.061, 23.704], [4.863, 7.562, 23.662], [0.988, 0.561, 22.169], [2.928, 5.52, 18.954], [2.025, 7.342, 18.206], [0.987, 4.061, 22.166], [3.097, 2.635, 18.698], [2.419, 0.56, 23.709], [7.061, 3.913, 18.2], [8.824, 5.815, 23.269], [1.76, 4.073, 17.978], [0.272, 3.944, 16.309], [10.118, 4.062, 23.637], [5.555, 5.403, 17.777], [10.115, 0.565, 23.637], [4.863, 4.064, 23.662], [4.115, 10.253, 17.5], [4.82, 2.318, 21.705], [6.088, 0.494, 20.059], [9.675, 7.477, 16.194], [4.774, 6.032, 19.576], [3.66, 7.846, 19.23], [2.102, 2.309, 21.89], [8.02, 7.942, 17.381], [0.987, 7.562, 22.166], [8.823, 9.315, 23.269], [4.999, 9.385, 19.286], [7.346, 5.816, 21.889], [1.837, 6.484, 13.751], [0.568, 5.857, 18.035], [7.677, 7.565, 23.703], [6.232, 4.066, 22.187], [10.072, 9.315, 21.681], [2.223, 1.429, 16.167], [0.366, 0.621, 20.04], [4.406, 2.976, 14.818], [8.844, 7.622, 19.247], [6.386, 0.922, 14.896], [5.881, 2.352, 18.034], [8.598, 4.224, 19.672], [2.453, 7.383, 16.283], [2.969, 4.418, 16.491], [8.108, 0.803, 16.741], [2.102, 5.931, 12.083], [3.428, 0.561, 13.605], [3.304, 8.599, 14.054], [6.133, 8.605, 17.654], [9.722, 1.181, 15.657], [5.6, 9.543, 15.42], [9.351, 5.597, 15.608], [8.906, 9.798, 18.036], [4.362, 6.361, 14.877], [6.211, 6.637, 13.252], [0.601, 2.236, 15.894], [6.096, 8.625, 13.569], [7.536, 6.787, 11.684], [3.027, 1.874, 14.656], [6.14, 2.64, 14.637]]}, "structure_after_r2SCAN": {"cell_angstrom": [10.5, 10.5, 29.0], "elements": "O Si Si Si O O O Si O O O O O O O Si O O Si Si O O Si O O Si O O Si O Si O Si O Si O O O Si O O O O O Si Si O O O Si O O O O Si O O Si O O O O O Si O Si O Si Si Si O O O O Hf O O O Hf Hf O Hf O Hf Hf O O Hf O O O O Hf O O O O Hf Hf O O O Hf O O Hf O O O O Hf O Hf Hf O O Hf Hf Hf O O O O O O O O O Hf O O Hf Hf Hf Hf O O O O Hf O O O O O O O O O O Po Al O O O O Po Po O O Po Al O O Al Al", "tags": "0001010110010101001110110111000101111000000100001001010101111010110001011212121111122222121211121222222211212221121212112122121111212212112221111111111111111111111111", "positions_angstrom": [[7.743, 0.365, 5.625], [9.655, 6.299, 8.243], [7.18, 1.645, 6.5], [8.983, 6.818, 11.248], [1.966, 5.513, 5.827], [2.956, 4.075, 9.795], [10.245, 7.582, 7.458], [1.891, 8.758, 10.267], [2.904, 9.387, 11.426], [6.762, 8.245, 5.43], [7.498, 1.3, 8.078], [9.314, 1.103, 10.055], [8.402, 5.485, 7.593], [1.287, 2.381, 13.904], [0.429, 5.288, 8.165], [9.453, 3.965, 11.067], [3.124, 0.401, 6.851], [3.268, 7.054, 7.589], [2.616, 7.1, 14.564], [2.556, 9.716, 12.974], [6.626, 3.622, 13.067], [9.973, 4.476, 5.873], [6.699, 3.228, 11.5], [7.382, 9.255, 15.368], [5.882, 6.712, 7.418], [10.259, 9.398, 12.083], [0.927, 9.753, 13.157], [7.305, 10.004, 10.154], [1.796, 0.036, 7.721], [5.55, 1.588, 6.3], [4.544, 6.226, 8.176], [0.434, 9.458, 10.601], [3.195, 3.532, 8.268], [9.141, 6.92, 9.644], [0.879, 2.846, 12.407], [10.339, 3.363, 9.84], [9.694, 7.897, 12.208], [1.057, 1.199, 8.616], [6.973, 10.341, 8.627], [4.412, 6.795, 5.291], [4.245, 4.676, 7.793], [9.366, 8.758, 5.439], [4.045, 2.17, 8.376], [7.889, 3.969, 10.697], [7.913, 9.271, 6.019], [8.308, 4.665, 6.196], [7.144, 5.593, 5.392], [2.264, 9.379, 8.766], [5.328, 3.694, 10.801], [2.872, 6.86, 6.011], [5.365, 10.351, 8.269], [4.757, 6.147, 9.763], [7.734, 9.245, 7.668], [1.8, 7.17, 10.6], [6.051, 6.814, 5.806], [1.166, 1.677, 11.281], [7.751, 3.126, 6.17], [8.164, 0.565, 11.041], [9.735, 3.027, 12.383], [3.718, 5.539, 11.944], [8.966, 10.37, 12.258], [1.903, 3.441, 7.256], [7.044, 1.644, 11.482], [0.908, 4.65, 6.733], [1.524, 4.222, 12.033], [4.187, 4.829, 10.586], [0.64, 10.018, 6.75], [0.274, 8.526, 6.259], [4.538, 0.976, 7.418], [0.274, 1.772, 9.899], [1.712, 7.989, 5.621], [9.811, 5.46, 11.571], [6.576, 3.672, 15.734], [1.702, 5.709, 21.523], [2.021, 0.523, 17.855], [9.675, 2.214, 21.316], [5.668, 7.486, 19.711], [1.703, 9.21, 21.526], [4.401, 1.991, 19.263], [9.597, 2.355, 19.219], [8.08, 2.101, 17.946], [9.392, 5.717, 19.179], [3.165, 0.248, 19.482], [3.168, 9.208, 22.923], [5.833, 0.465, 21.821], [6.948, 2.216, 21.524], [4.42, 5.714, 21.339], [5.833, 7.463, 21.822], [0.297, 2.084, 17.564], [4.463, 0.462, 23.296], [8.079, 5.394, 17.226], [7.279, 3.965, 23.34], [9.83, 9.129, 19.154], [5.44, 3.967, 19.667], [0.324, 3.944, 19.6], [6.945, 9.215, 21.526], [0.357, 7.406, 19.691], [3.168, 2.208, 22.923], [8.425, 2.213, 22.904], [9.717, 7.464, 23.271], [7.277, 0.466, 23.339], [9.674, 5.712, 21.316], [3.167, 5.708, 22.921], [4.42, 9.214, 21.34], [6.849, 6.426, 14.985], [4.545, 4.674, 15.77], [2.02, 7.458, 23.34], [0.928, 9.21, 17.915], [2.02, 3.958, 23.339], [4.464, 7.46, 23.296], [0.588, 0.458, 21.804], [2.604, 5.408, 18.643], [1.664, 7.23, 17.964], [0.588, 3.958, 21.801], [2.632, 2.5, 18.492], [2.02, 0.458, 23.344], [6.751, 3.763, 17.944], [8.425, 5.712, 22.904], [1.449, 3.985, 17.666], [-0.008, 3.905, 15.892], [9.719, 3.96, 23.272], [5.315, 5.363, 17.498], [9.716, 0.463, 23.272], [4.464, 3.962, 23.297], [3.737, 10.137, 17.178], [4.421, 2.215, 21.34], [5.723, 0.416, 19.66], [9.344, 7.161, 15.768], [4.444, 5.946, 19.249], [3.319, 7.74, 18.931], [1.703, 2.207, 21.525], [7.686, 7.787, 16.858], [0.588, 7.459, 21.801], [8.424, 9.213, 22.904], [4.652, 9.29, 18.918], [6.947, 5.714, 21.524], [1.597, 6.52, 13.506], [0.248, 5.732, 17.72], [7.278, 7.463, 23.338], [5.833, 3.964, 21.822], [9.673, 9.213, 21.316], [2.018, 1.391, 15.952], [0.029, 0.51, 19.645], [4.284, 2.968, 14.522], [8.47, 7.496, 18.776], [6.213, 0.937, 14.636], [5.362, 2.383, 17.595], [8.248, 4.066, 19.421], [2.132, 7.234, 16.077], [2.762, 4.243, 16.227], [7.931, 0.663, 16.278], [1.949, 5.916, 11.902], [3.361, 0.497, 13.545], [3.096, 8.577, 14.036], [5.79, 8.555, 17.193], [9.533, 1.108, 15.22], [5.271, 9.573, 15.166], [8.894, 5.272, 15.331], [8.642, 9.629, 17.563], [4.074, 6.286, 14.672], [5.946, 6.65, 13.123], [0.381, 2.158, 15.602], [5.714, 8.61, 13.324], [7.447, 6.732, 11.719], [2.9, 1.87, 14.506], [6.016, 2.65, 14.385]]}, "run_times": ["melt and quench of 2 cells with the learned potential PET-MAD, 64 runs (166 atoms): 2,505 to 5,119 s each on 4 vCPUs (AMD EPYC, Intel Xeon).", "r²SCAN relaxation, 127 runs (166 atoms): 404 to 3,787 s each on 16 vCPUs (AMD EPYC, Intel Xeon).", "HSE06 single point, 4 runs (166 atoms): 652 to 1,815 s each on 16 vCPUs (AMD EPYC, Intel Xeon)."]}